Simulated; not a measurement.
{"formula": "Ba3Sn2Sb4", "space_group": "C2/m", "property": "orbital make-up of the electronic states", "method": {"name": "r²SCAN+rVV10, with Löwdin's projections of the states", "program": "our DFT code", "known_error": "In our tests on 61 crystals, our DFT code and VASP agreed within 0.05 eV on a centre and 1 point on a share nine times in ten, but another choice of orbitals often changes a share by 10 to 60% of itself, and typically moves a centre by 0.1 eV, or by 0.3 for an early metal's d and 0.7 for a metal's p."}, "notes": ["Our DFT code projects the states on free atoms' orbitals, made orthogonal by Löwdin's method, and our own script averages over energy, so counts and shares are approximate.", "A shell's centre is the mean energy of the middle 80% of its filled states, over all its element's atoms, and its marks are the means around their 10% and 90% points. Its count includes its share of the bonds, so a formally empty shell has one too.", "Energies are from the Fermi level, and states are counted down to −17 eV. A shell may have gaps between its marks, so its centre is a mean and needn't be a level. Weight in a distant band can pull a mark far out, and the centre too.", "Densities of states are of both spins, and are converged to about 5%, except beside narrow peaks and in dips. Those at the Fermi level are averaged over about 0.1 eV, so beside a steep edge they take in its tail.", "The rest of the states lies in shells that aren't named, such as most elements' outer s, or in no orbital, as between the atoms. Most metals' empty p shells aren't projected on, so their neighbours' counts and shares take in part of that weight.", "The empty d shell of Ba is projected on for the shares, and not for the counts.", "The d shell of Ba is wide enough to take in part of the neighbours' states, so its weight at the Fermi level can be too high.", "These states are calculated without spin–orbit coupling, which would split Ba 5p, Sb 5p and Sn 5p."], "caution": "The crystal's structure or ground state is in some doubt; see the notes after the results.", "values": {"filled_shells": {"Ba 5p": {"electrons_per_atom": 6.0, "centre_eV": -13.99, "lower_mark_eV": -14.1, "upper_mark_eV": -13.7}, "Sn 5s": {"electrons_per_atom": 1.7, "centre_eV": -6.79, "lower_mark_eV": -10.4, "upper_mark_eV": -1.2}, "Sn 5p": {"electrons_per_atom": 2.4, "centre_eV": null, "lower_mark_eV": null, "upper_mark_eV": -1.2}, "Sb 5s": {"electrons_per_atom": 1.7, "centre_eV": -8.98, "lower_mark_eV": -10.5, "upper_mark_eV": -5.5}, "Sb 5p": {"electrons_per_atom": 4.1, "centre_eV": -2.18, "lower_mark_eV": -5.3, "upper_mark_eV": -0.7}}, "states_at_the_fermi_level_per_eV_per_atom": 0.21, "mean_states_per_eV_per_atom_in_ranges_from_the_fermi_level": {"−1.5 to 0 eV": 0.54, "−0.3 to 0 eV": 0.46, "0 to 0.3 eV": 0.13, "0 to 1.5 eV": 0.48}, "shares_at_the_fermi_level_percent": {"Sb 5p": 49, "Ba 5d": 20, "Sn 5p": 13, "Sn 5s": 10, "Sb 5s": 2, "the rest": 5}, "states_at_the_fermi_level_per_eV_per_atom_of_its_element": {"Ba 5d": 0.13, "Sn 5s": 0.096, "Sn 5p": 0.13, "Sb 5s": 0.011, "Sb 5p": 0.23}}, "structure": {"cell": {"a": 16.934, "b": 4.951, "c": 8.103, "beta": 103.8}, "sites": [["Ba", "2a", 0, 0, 0], ["Ba", "4i", 0.1329, 0, 0.5608], ["Sn", "4i", 0.3389, 0, 0.9934], ["Sb", "4i", 0.2239, 0, 0.2102], ["Sb", "4i", 0.4955, 0, 0.3175]], "relaxed_in": "r²SCAN+rVV10", "starting_structure": "a calculated one from the Alexandria database"}, "ground_state": {"method": "r²SCAN+rVV10", "program": "our DFT code", "energy_above_hull_meV_per_atom": 41, "magnetic_order": "none"}, "notes_on_the_results": {"notes": ["Part of Sn 5p lies far down, among the s bands, which pull its lower mark down to −9.1 eV, and can pull its centre too, which comes out at −3.32 eV, so neither is given as a value.", "Within 1.5 eV of the Fermi level the density of states, per eV and atom and averaged over about 0.1 eV, is highest (0.87) at +1.00 eV. Within 1.5 eV of the Fermi level it is lowest (0.12) at +0.20 eV.", "The remaining notes are on the crystal's structure and ground state.", "Another structure of this formula, one built by analogy with a form of Ba₃Si₂As₄, in space group C2/c, lies 36 meV per atom below the crystal."]}, "run_times": {"this_property": ["Our DFT code, r²SCAN+rVV10 single point with density of states, 2 runs (9 atoms, 320 k-points, 1,764-point k-mesh for the density of states): 82 to 86 s each on 16 vCPUs.", "Of these, the runs added for the analysis of the shells (methods run: r²SCAN+rVV10) used 22 vCPU-minutes.", "Of these, the runs added for the analysis of the Fermi level (methods run: r²SCAN+rVV10) used 23 vCPU-minutes.", "A calculation may also rest on runs that weren't added for it."]}}